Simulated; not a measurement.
{"formula": "ScSbTe3", "space_group": "Pnma", "property": "point defect", "of": {"defect": "Te vacancy", "site": ["Te", "4c", 0.2885, 0.25, 0.2102]}, "method": {"name": "r²SCAN+rVV10 supercell at one k-point, searched from several starting structures in PBEsol, corrected for its size, and set against HSE06's band edges", "program": "VASP 6.6.1, with our DFT code for the band edges and the permittivity, and pydefect 0.10.1 for the correction", "known_error": "Seven anion vacancies' levels were 0.6 eV from measured ones on average; formation energies were 0.5 eV off for Schottky and Frenkel pairs, nearly all in halides, and a like calculation of neutral oxygen vacancies was 0.8 eV off."}, "notes": ["Charges from +2 to −2 were calculated, in a supercell of 60 atoms whose images lie 10.5 Å apart. There, at one mean-value k-point, away from Γ, VASP relaxed 15 defect structures with PBEsol, and then, with r²SCAN+rVV10, the best at each charge that the defect held. A relaxation stops, often at its first step in the second functional, once it is predicted to gain under 4 meV more in the first or 8 meV in the second, and that gain is counted. One that runs out of steps may have up to 50 meV left. The size correction (after Kumagai and Oba) uses a static permittivity of 19 to 35 by axis. Of three sites it is on the one that is lowest at a charge of +2, by 0.04 and 0.13 eV in PBEsol. Its other charges were started only there, and on another site its levels may differ.", "The remaining notes are on the crystal's structure and ground state.", "Without spin–orbit coupling, a narrow gap in r²SCAN+rVV10 of a compound of Sb, Te, Hg or Tl can be too wide as well as too narrow.", "With spin–orbit coupling a gap in r²SCAN+rVV10 is usually too narrow, so it needn't be nearer the real one than the gap without."], "caution": "Some of these results are doubtful; see the notes after them.", "structure": {"cell": {"a": 10.54, "b": 4.187, "c": 14.708}, "sites": [["Sc", "4c", 0.1518, 0.25, 0.0357], ["Sb", "4c", 0.047, 0.25, 0.6447], ["Te", "4c", 0.1666, 0.25, 0.4688], ["Te", "4c", 0.2885, 0.25, 0.2102], ["Te", "4c", 0.4944, 0.25, 0.6212]], "relaxed_in": "r²SCAN+rVV10", "starting_structure": "a calculated one from the Alexandria database"}, "values": {"host_band_gap_eV": 1.15, "stable_charges": [2, 0, -1, -2], "further_charges_may_be_stable": true, "transition_levels": [{"charges": "+2/0", "above_valence_band_eV": 0.19, "below_conduction_band_eV": 0.96}, {"charges": "0/-1", "above_valence_band_eV": 0.55, "below_conduction_band_eV": 0.61}, {"charges": "-1/-2", "above_valence_band_eV": 0.82, "below_conduction_band_eV": 0.34}], "formation_energy_with_fermi_level_at_valence_band_top_eV": {"+2": 1.13, "+1": 1.49, "0": 1.52, "-1": 2.06, "-2": 2.88}, "formation_energy_with_fermi_level_in_mid_gap_eV": 1.49, "growth_for_these_energies": {"favours_the_defect": "most", "chemical_potentials_from_elements_at_0_K_eV": {"Te": -0.2}, "in_equilibrium_with": ["the phases into which the crystal would decompose, in its place", "solid Sb₂Te₃ from the Materials Project", "solid Sb₈Te₉"]}, "opposite_growth": {"chemical_potentials_from_elements_at_0_K_eV": {"Te": 0.0}, "in_equilibrium_with": ["the phases into which the crystal would decompose, in its place", "elemental Te"], "adds_to_formation_energy_eV": 0.2}, "unpaired_electrons": {"+2": 0, "0": 0, "-1": 1, "-2": 0}, "capture_of_a_carrier": {"charge_before": 0, "captures": "electron", "zero_phonon_line_eV": 0.61, "relaxation_energy_eV": 0.24, "mean_phonon_energy_meV": 12, "huang_rhys_factor": 20.0, "classical_barrier_to_nonradiative_capture_eV": 0.15, "emission_peak_if_radiative_eV": 0.37, "emission_width_at_300_K_eV": 0.26}}, "ground_state": {"method": "r²SCAN+rVV10", "program": "our DFT code", "energy_above_hull_meV_per_atom": 21, "magnetic_order": "none"}, "notes_on_the_results": {"notes": ["Aligned by the mean electrostatic potential, HSE06's valence-band top lies 0.16 eV below r²SCAN+rVV10's, and its conduction-band bottom 0.17 eV above r²SCAN+rVV10's, whose gap is 0.83 eV with the supercell's settings. These values leave out spin–orbit coupling, which narrows the ground state's gap by 0.16 eV. Unless it is said below, a deep level stays put while those edges move, so its depth changes by that edge's shift.", "The level (+2/0) takes more than one electron at once (negative U), and there the charge +1 lies 0.16 eV higher.", "At a charge of +2, its 2 nearest Sb (at first 2.88 Å away) move about 0.45 Å outwards, and its nearest Sc (at first 2.94 Å away) moves about 0.15 Å outwards. At a charge of 0, its 2 nearest Sb (at first 2.88 Å away) move about 0.25 Å inwards, and its nearest Sc (at first 2.94 Å away) moves by under 0.05 Å on average. At a charge of −1, with one unpaired electron and 54% of the atoms' spin on two Sb, its 2 nearest Sb (at first 2.88 Å away) move about 0.4 Å inwards, and its nearest Sc (at first 2.94 Å away) moves about 0.2 Å inwards. At a charge of −2, its 2 nearest Sb (at first 2.88 Å away) move about 0.45 Å inwards, and its nearest Sc (at first 2.94 Å away) moves about 0.4 Å inwards.", "These energies put the crystal 21 meV per atom above its competing phases of other formulas, which is within the functional's error, so it is taken as level with them, which narrows the chemical potentials' range or fixes them.", "At a charge of 0 the defect can capture an electron from the conduction-band bottom, which frees 0.61 eV. The atoms then move, by 5.1 amu^½ Å in mass-weighted distance, and give 0.24 eV to phonons, so the emission peaks at 0.37 eV. Of that relaxation, 0.05 eV is the correction for the cell's size, mostly for the ions' polarisation beyond it. The motion and its forces are only those within the cell. By the forces that set off that motion, the phonons' mean energy is 12 meV, and so the Huang–Rhys factor is 20. That makes the band 0.12 eV wide at half its height in the cold, and 0.26 eV at 300 K. The two states' parabolas cross 0.15 eV up, which is the classical barrier to capture without light. Any error in HSE06's gap passes into these energies. Stiff modes rule the phonons' mean energy, so the Huang–Rhys factor is a lower bound. In our tests in GaN, this method's emission peaks were 0.15 to 0.9 eV too low.", "That near the valence-band top, and at so high a charge, (+2/0) may not lie in the gap at all, given the error of the correction for the cell's size. Not every starting structure settled in the search for a distortion that traps a hole at a charge of −2, so a lower state at a charge of −1 may have been missed.", "With the Fermi level at the conduction-band bottom, Sb on Te's site and a distant vacancy of Sb together cost 1.3 eV less, so there this vacancy may turn into such a pair. A separate search, for the crystal's doping limits, found this defect lower, with a formation energy at the valence-band top of 2.69 eV at a charge of −2, though perhaps on another site. So a stable charge or a level may be missing or wrong here.", "The remaining notes are on the crystal's structure and ground state.", "The ground state's band edges weren't searched for again with spin–orbit coupling, so its gap with that may be too wide."]}, "run_times": {"this_property": ["Our DFT code, r²SCAN single point, 2 runs (20 atoms): 11 s (16 k-points) and 35 s (60 k-points) on 4 vCPUs.", "Our DFT code, r²SCAN single point with band energies, 2 runs (20 atoms, 48 k-points): 9 s (bands at 12 k-points) and 27 s (bands at 75 k-points) on 16 vCPUs (AMD EPYC).", "Our DFT code, r²SCAN single point with band energies (20 atoms, 32 k-points, bands at 4 k-points): 28 s on 4 vCPUs (Intel Xeon 6975P-C).", "Our DFT code, HSE06 single point with band energies (20 atoms, 24 k-points, bands at 5 k-points): 6.2 min on 32 vCPUs (AMD EPYC).", "Our DFT code, r²SCAN DFPT Γ-point phonons, permittivity and Born charges with their ground state (20 atoms, 48 k-points, 180-point k-mesh for the density and further k-points of its own for the field's response): 19 s on one H100 GPU.", "Our DFT code, r²SCAN DFPT Γ-point phonons with their ground state (20 atoms, 144 k-points): 6.0 min on 16 vCPUs (AMD EPYC).", "pydefect, finite-size charge corrections, 18 runs: 2 to 3 s each on 4 vCPUs, summing to 40 s.", "Its runs, timed or not, include those on the perfect crystal, and any on an element, but not those behind its hull of competing phases."]}}